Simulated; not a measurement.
{"formula": "TlCaI3", "space_group": "Cmcm", "property": "spin–orbit splittings at the band edges", "method": {"name": "r²SCAN with spin–orbit coupling", "program": "dft", "known_error": "In our tests on 11 semiconductors with no atom heavier than tellurium, r²SCAN's split-off energies were typically 5% under the measured ones (in Carrier and Wei, arXiv:cond-mat/0403409), while its gaps are usually too narrow, and its spin splittings have had only one test against measurement (Sakano et al., arXiv:1205.3005)."}, "notes": ["The bands, and so the gap, were made self-consistent with spin–orbit coupling, with no atom moved.", "The crystal has an inversion, which with time reversal keeps every level twofold, so no band's spins are split.", "Coordinates of k are in the reciprocal axes of the conventional cell.", "The remaining notes are on the crystal's structure and ground state.", "Without spin–orbit coupling, the gap in r²SCAN+rVV10 of a halide of Tl or Pb is typically about 10% too narrow.", "With spin–orbit coupling a gap in r²SCAN+rVV10 is usually too narrow, so it needn't be nearer the real one than the gap without."], "values": {"r²SCAN_gap_without_the_coupling_eV": 3.67, "r²SCAN_gap_with_the_coupling_eV": 3.27, "valence_top_at": "near k = (0.03, 0, 0.5)", "conduction_bottom_at": "zone-boundary point k = (0, 1, 0)", "valence_spin_splitting_meV": 0, "valence_spin_splitting_coefficient_α_eV_Å": 0, "conduction_spin_splitting_meV": 0, "conduction_spin_splitting_coefficient_α_eV_Å": 0}, "structure": {"cell": {"a": 4.523, "b": 14.877, "c": 11.571}, "sites": [["Tl", "4c", 0, 0.2541, 0.25], ["Ca", "4a", 0, 0, 0], ["I", "4c", 0, 0.9277, 0.25], ["I", "8f", 0, 0.3608, 0.5544]], "relaxed_in": "r²SCAN+rVV10", "starting_structure": "a calculated one from the Materials Project"}, "ground_state": {"method": "r²SCAN+rVV10", "program": "dft", "energy_above_hull_meV_per_atom": 0, "magnetic_order": "none"}, "notes_on_the_results": {"notes": ["Without the coupling, neither edge is a threefold level that lies clear of the other bands, so no split-off energy is given."]}, "run_times": {"this_property": ["r²SCAN single point, 2 runs (10 atoms): 19 s (24 k-points) and 36 s (120 k-points) on 4 vCPUs (Intel Xeon).", "r²SCAN single point with band energies, 4 runs (10 atoms, 24 k-points): from 23 s (bands at 10 k-points) to 42 s (bands at 49 k-points) on 4 vCPUs (Intel Xeon), summing to 2.0 min.", "r²SCAN+SOC single point with band energies (10 atoms, 24 k-points, with a search for the band edges over many further k-points): 14 s on 16 vCPUs (AMD EPYC).", "Together these used 15 vCPU-minutes."]}}